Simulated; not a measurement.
{"formula": "CaFe2I8", "space_group": "C2/m", "property": "refractive index and optical absorption", "method": {"name": "r²SCAN+U+rVV10 by independent particles, moved to HSE06's gap, without excitons, local fields, phonons or spin–orbit coupling", "program": "dft", "known_error": "We have no test on magnets, and in our tests on 54 other crystals with direct gaps over 1.2 eV, it missed the refractive index measured below the gap by 3% on average."}, "notes": ["In a magnet one shift for all transitions is crude, and those within an ion's own shell, which colour many such crystals, are missing. Local fields would lower the index and the absorption most for light polarised perpendicular to its chains. If p, d or f levels of I form a band edge, spin–orbit coupling mixes them, which can brighten a weak or forbidden transition, though not one that parity forbids.", "The onsets share the error of HSE06's gap. In our tests on 44 magnetic insulators of 3d metals, HSE06 missed the measured gap, mostly an edge of absorption, by 0.7 eV on average, and was usually too wide.", "The remaining notes are on the crystal's structure and ground state.", "In our tests on five chlorides and bromides, the gap in r²SCAN with a U was up to 1.5 eV too narrow.", "With spin–orbit coupling a gap in r²SCAN+U+rVV10 is usually too narrow, so it needn't be nearer the real one than the gap without.", "r²SCAN+U+rVV10 can choose the wrong magnetic order, or give one to a crystal that really has none."], "caution": "Some of these results are doubtful; see the notes after them.", "structure": {"cell": {"a": 14.967, "b": 8.556, "c": 7.015, "beta": 93.49}, "sites": [["Ca", "2a", 0, 0, 0], ["Fe", "4i", 0.1756, 0, 0.6275], ["I", "4i", 0.1777, 0, 0.2609], ["I", "4i", 0.3352, 0, 0.7579], ["I", "8j", 0.0894, 0.2424, 0.7423]], "relaxed_in": "r²SCAN+U+rVV10 (U = 2.5 eV on Fe)", "starting_structure": "a calculated one from the Alexandria database"}, "values": {"refractive_index_at_long_wavelengths": 2.16, "electronic_permittivity": 4.68, "refractive_index_at_589_nm": 2.63, "refractive_index_at_589_nm_by_polarisation": {"along b": 2.39, "at 30° from c": 2.57, "at 33° from a": 2.91}, "birefringence_at_long_wavelengths": 0.151, "birefringence_at_589_nm": 0.52, "abbe_number": null, "onset_of_direct_absorption_at_1_per_μm_eV": 2.16, "onset_above_band_gap_eV": 0.04, "onset_of_direct_absorption_at_10_per_μm_eV": 2.29, "direct_absorption_at_589_nm_per_μm": 0, "efficiency_of_an_ideal_solar_cell_0.5_μm_thick_by_direct_absorption_percent": 19.1}, "ground_state": {"method": "r²SCAN+U+rVV10", "program": "dft", "energy_above_hull_meV_per_atom": 84, "magnetic_order": "antiferromagnetic"}, "notes_on_the_results": {"notes": ["Every transition is moved up by 0.68 eV, which makes the least direct gap 2.12 eV, as in HSE06. That is also its band gap.", "The transition across r²SCAN+U+rVV10's least direct gap is forbidden or nearly so: its Kane energy 2|p|²/m is under 0.01 eV. No transition at that point up to 3.0 eV higher has a mean Kane energy of 1 eV.", "The polarisations' onsets lie close together: their spread, from where one reaches 1 per μm to where all do, is 0.08 eV.", "Up to 9 eV, the mean ε₂, smoothed by 0.1 eV, has peaks of 4.6 at 2.6 eV and 1.8 at 4.2 eV.", "The mean index rises by 0.3845 from 656 to 486 nm, for an Abbe number of 4.3, which doesn't count, since the crystal absorbs at or near those wavelengths.", "Sunlight (AM1.5G) offers 12.0 mA/cm² above the band gap of 2.12 eV, of which a film 500 nm thick on a mirror, with no reflection at its front, absorbs 11.4. With only the radiative loss of a perfect absorber with that gap, a film's efficiency would be 19.1%.", "Spin–orbit coupling, which is left out, narrows the band gap by an estimated 0.12 eV, and may move the onsets by as much. The absorption at 589 nm could then be much stronger.", "The remaining notes are on the crystal's structure and ground state.", "The crystal's relaxation moved far from the starting structure.", "The ground state's band edges weren't searched for again with spin–orbit coupling, so its gap with that may be too wide."]}, "run_times": {"this_property": ["HSE06 single point with band energies (22 atoms, 12 k-points, bands at 8 k-points, spin-polarised): 2.2 min on 32 vCPUs (Intel Xeon).", "r²SCAN+U+rVV10 single point with independent-particle optics (22 atoms, 48 k-points, 24-point k-mesh for the optics, 357 bands, k·p interpolation between the k-points, spin-polarised): 8.2 min on 16 vCPUs (Intel Xeon).", "r²SCAN+U+rVV10 single point with independent-particle optics (22 atoms, 48 k-points, 1 k-point for the optics, 69 empty bands, spin-polarised): 4.5 min on 16 vCPUs (Intel Xeon).", "Together these used 4.5 vCPU-hours."]}}